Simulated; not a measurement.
{"material": "CuZn(110) on ThO₂(110) (fluorite structure)", "family": "metal films on oxides and halides", "design": {"metal": "CuZn(110)", "substrate": "ThO2(110)"}, "interface": "CuZn(110) on ThO₂(110) (fluorite structure)", "metal_structure": "caesium chloride", "model": "A clean film on a clean face, at 0 K. It is strained to a common cell with at least six of its atoms to a layer, and never to a smaller one or a multiple of that, even where the two lattices match, so it usually meets the face at many different sites. The work of adhesion is the work to part them, or twice the metal's surface energy if that is less. The contact angle follows from it by the Young–Dupré equation.", "method": "r²SCAN+rVV10 with PAW at 450 eV, in the DFT code. The learned potential PET-MAD searched for the face's reconstruction and the film's placing, and DFT relaxed the lowest that it found, with the ceramic's lower half held and the film's outer layers rigid. There is no dipole correction. Each material's crystal and surface energy, and an insulator's band edges, were calculated once beforehand, and aren't among this design's timed runs.", "check_against_measurements": {"summary": "The work of adhesion was compared with published wetting, mostly read at second hand (Harding 1970, Ogino 1973, Li 1992, Gladkikh 2015, and others). Nearly all is of liquid drops, whose works were divided by 0.78, the median ratio of the liquids' measured tensions to the calculated surface energies. On 46 pairs, changes were 0.73 J/m² off, against 0.84 for predicting none, but changes of substrate alone were no better than predicting none, and Fe, Co and Ni on silica came out about 1 J/m² too low. So the least change is supported only for a change of metal. A single contact angle, fitted to all pairs, does better, at 0.60. Pairs that reacted in the laboratory were left out, though some are allowed here, such as Ti on MgO. The angle was not scored, and the height and the barrier are unchecked. Three pairs that were found later, on Y₂O₃ and BaTiO₃, were missed by 0.4 to 0.6 J/m², and leave those figures nearly as they are. Only 16 of the listed crystals were compared, so the rest are unchecked, as are films of Sb, Bi and compounds.", "properties": {"work of adhesion": {"bar": "missed, with an error in a change of 0.73 J/m² where at most 0.45 was allowed, and 73% of signs right where 80% were needed", "least_change_taken_as_resolved": "0.8 J/m²"}}, "failed": {"a work of adhesion's change between two substrates": "an error in a change of 0.68 J/m², against a bar of 0.45 and 0.60 for predicting no change"}}, "known_limit": "The work to part is the strained film's, while the metal's surface energy is the unstrained one. The contact angle, the cap on the work of adhesion and any interface energy therefore mix the two, and may be biased where the strain changes the film's area by over 5%, as it does in this cell. The size of that bias wasn't calculated.", "warnings": ["The film is perfectly ordered, and none of its elements is let gather at a face. Its contact angle is only formal."], "work_of_adhesion_J_per_m2": 0.94, "work_to_part_J_per_m2": 0.94, "work_to_part_before_sides_relax_J_per_m2": 1.23, "work_to_part_by_PET_MAD_J_per_m2": 0.58, "given_back_as_sides_relax_J_per_m2": {"film": 0.17, "ceramic": 0.13}, "contact_angle_degrees": 115, "metal_surface_energy_J_per_m2": 1.61, "ceramic_surface_energy_mean_of_both_faces_J_per_m2": 1.63, "first_layer_above_highest_ceramic_atom_angstrom": 2.69, "first_layer_to_nearest_ceramic_atom": {"Cu–O": {"least_angstrom": 3.34, "mean_angstrom": 3.51, "film_atoms": 6, "film_atoms_near_the_least": 4, "near_means_within_angstrom": 0.35}, "Cu–Th": {"least_angstrom": 3.23, "mean_angstrom": 3.77, "film_atoms": 6, "film_atoms_near_the_least": 1, "near_means_within_angstrom": 0.35}, "Zn–O": {"least_angstrom": 1.99, "mean_angstrom": 2.95, "film_atoms": 6, "film_atoms_near_the_least": 2, "near_means_within_angstrom": 0.35}, "Zn–Th": {"least_angstrom": 3.26, "mean_angstrom": 3.46, "film_atoms": 6, "film_atoms_near_the_least": 4, "near_means_within_angstrom": 0.35}}, "in_the_top_angstrom_of_a_cell_of_the_bare_face": "2 O and 1 Th", "area_angstrom2": 66.2, "film_principal_strains": [-0.0388, -0.0388], "angle_as_laid_between_film_shortest_in_plane_bond_and_face_shortest_repeat_degrees": 35.3, "k_mesh": [4, 3, 1], "electron_barrier_with_HSE06_edges_eV": 3.45, "ceramic_HSE06_gap_on_its_mesh_eV": 6.26, "barrier_range_over_the_middle_atoms_eV": 0.3, "barrier_definition": "The bulk's HSE06 conduction edge, lined up on the electrostatic potential at the slab's middle atoms, less the slab's r²SCAN+rVV10 Fermi level. The range is the span of those atoms' line-ups. That span is between single sites of a thin, relaxed slab, and isn't the mean's error. In 173 test designs the innermost atoms alone moved the mean by at most about 0.25 eV.", "bulk_HSE06_and_r2SCAN_edges_seconds_on_16_CPUs": 8, "crystals": ["CuZn is indexed in Pm-3m, with a = 2.906 Å, as DFT relaxed it. It started from the Crystallography Open Database's entry 9008814, which PET-MAD relaxed first."], "structure_relaxed_by_PET_MAD": {"cell_angstrom": [[3.951, 5.587, 0.0], [-7.901, 5.587, 0.0], [0.0, 0.0, 28.185]], "elements": ["O", "O", "O", "Th", "Th", "Th", "O", "O", "O", "O", "O", "O", "Th", "Th", "Th", "O", "O", "O", "O", "O", "O", "Th", "Th", "Th", "O", "O", "O", "O", "O", "O", "Th", "Th", "Th", "O", "O", "O", "O", "O", "O", "Th", "Th", "Th", "O", "O", "O", "Zn", "Zn", "Zn", "Zn", "Zn", "Zn", "Cu", "Cu", "Cu", "Cu", "Cu", "Cu", "Zn", "Zn", "Zn", "Zn", "Zn", "Zn", "Cu", "Cu", "Cu", "Cu", "Cu", "Cu", "Zn", "Zn", "Zn", "Zn", "Zn", "Zn", "Cu", "Cu", "Cu", "Cu", "Cu", "Cu", "Zn", "Zn", "Zn", "Zn", "Zn", "Zn", "Cu", "Cu", "Cu", "Cu", "Cu", "Cu"], "positions_angstrom": [[-5.926, 4.272, 5.5], [1.975, 4.272, 5.5], [-1.975, 4.272, 5.5], [-3.95, 5.588, 5.588], [-7.9, 5.588, 5.588], [0.001, 5.588, 5.588], [-1.975, 6.902, 5.5], [-5.926, 6.902, 5.5], [1.975, 6.902, 5.5], [-3.95, 6.968, 7.403], [0.0, 1.381, 7.403], [0.0, 6.968, 7.403], [-1.975, 8.381, 7.338], [-5.925, 8.381, 7.338], [-1.975, 2.794, 7.338], [-3.95, 9.793, 7.403], [0.0, 4.206, 7.403], [-3.95, 4.206, 7.403], [-5.926, 4.19, 9.384], [1.975, 4.19, 9.384], [-1.975, 4.19, 9.384], [-3.95, 5.587, 9.384], [0.0, 0.0, 9.384], [-0.0, 5.587, 9.384], [-1.975, 6.984, 9.384], [-5.926, 6.984, 9.384], [-1.975, 1.397, 9.384], [-3.93, 6.989, 11.334], [-0.07, 1.384, 11.38], [0.042, 6.953, 11.387], [-1.966, 8.372, 11.453], [-5.924, 8.383, 11.418], [-1.985, 2.807, 11.452], [-3.879, 9.797, 11.378], [-0.022, 4.186, 11.331], [-3.996, 4.223, 11.387], [-5.921, 4.226, 13.467], [1.969, 4.308, 13.148], [-1.979, 4.282, 13.196], [-3.918, 5.638, 13.246], [-7.899, 5.595, 13.259], [-0.029, 5.542, 13.243], [-1.975, 6.898, 13.199], [-5.92, 6.875, 13.155], [1.964, 6.958, 13.461], [0.66, 2.404, 16.135], [-3.314, 5.142, 16.377], [-1.975, 1.561, 15.468], [-4.663, 8.821, 16.129], [-5.946, 4.056, 15.476], [-0.694, 6.08, 16.368], [1.381, 4.823, 16.413], [-2.668, 7.503, 16.462], [-1.341, 3.72, 16.442], [-0.018, 0.02, 16.432], [-5.383, 6.399, 16.41], [-3.956, 2.809, 16.448], [-0.012, 4.239, 18.509], [-4.007, 7.019, 18.515], [-2.673, 3.316, 18.534], [2.632, 5.148, 18.555], [-6.639, 6.107, 18.555], [-1.33, 7.942, 18.528], [1.942, 2.836, 18.382], [-2.008, 5.63, 18.53], [-0.717, 1.902, 18.366], [-3.29, 9.35, 18.367], [-4.687, 4.686, 18.476], [0.683, 6.568, 18.468], [0.622, 2.385, 20.63], [-3.328, 5.179, 20.63], [-2.011, 1.454, 20.63], [-4.645, 8.903, 20.63], [-5.962, 4.248, 20.63], [-0.694, 6.11, 20.63], [1.281, 4.713, 20.63], [-2.67, 7.507, 20.63], [-1.353, 3.782, 20.63], [-0.036, 0.057, 20.63], [-5.303, 6.575, 20.63], [-3.986, 2.851, 20.63], [-0.036, 4.248, 22.685], [-3.986, 7.041, 22.685], [-2.67, 3.316, 22.685], [2.598, 5.179, 22.685], [-6.62, 6.11, 22.685], [-1.353, 7.972, 22.685], [1.939, 2.851, 22.686], [-2.011, 5.644, 22.686], [-0.694, 1.92, 22.686], [-3.328, 9.369, 22.686], [-4.645, 4.713, 22.686], [0.623, 6.575, 22.686]]}, "structure_relaxed_by_DFT": {"cell_angstrom": [[3.951, 5.587, 0.0], [-7.901, 5.587, 0.0], [0.0, 0.0, 28.185]], "elements": ["O", "O", "O", "Th", "Th", "Th", "O", "O", "O", "O", "O", "O", "Th", "Th", "Th", "O", "O", "O", "O", "O", "O", "Th", "Th", "Th", "O", "O", "O", "O", "O", "O", "Th", "Th", "Th", "O", "O", "O", "O", "O", "O", "Th", "Th", "Th", "O", "O", "O", "Zn", "Zn", "Zn", "Zn", "Zn", "Zn", "Cu", "Cu", "Cu", "Cu", "Cu", "Cu", "Zn", "Zn", "Zn", "Zn", "Zn", "Zn", "Cu", "Cu", "Cu", "Cu", "Cu", "Cu", "Zn", "Zn", "Zn", "Zn", "Zn", "Zn", "Cu", "Cu", "Cu", "Cu", "Cu", "Cu", "Zn", "Zn", "Zn", "Zn", "Zn", "Zn", "Cu", "Cu", "Cu", "Cu", "Cu", "Cu"], "positions_angstrom": [[-5.926, 4.272, 5.5], [1.975, 4.272, 5.5], [-1.975, 4.272, 5.5], [-3.95, 5.588, 5.588], [-7.9, 5.588, 5.588], [0.001, 5.588, 5.588], [-1.975, 6.902, 5.5], [-5.926, 6.902, 5.5], [1.975, 6.902, 5.5], [-3.95, 6.968, 7.403], [0.0, 1.381, 7.403], [0.0, 6.968, 7.403], [-1.975, 8.381, 7.338], [-5.925, 8.381, 7.338], [-1.975, 2.794, 7.338], [-3.95, 9.793, 7.403], [0.0, 4.206, 7.403], [-3.95, 4.206, 7.403], [-5.926, 4.19, 9.384], [1.975, 4.19, 9.384], [-1.975, 4.19, 9.384], [-3.95, 5.587, 9.384], [0.0, 0.0, 9.384], [0.0, 5.587, 9.384], [-1.975, 6.984, 9.384], [-5.926, 6.984, 9.384], [-1.975, 1.397, 9.384], [-3.929, 6.992, 11.335], [-0.071, 1.39, 11.381], [0.048, 6.964, 11.383], [-1.964, 8.364, 11.406], [-5.925, 8.381, 11.395], [-1.986, 2.812, 11.404], [-3.877, 9.786, 11.382], [-0.019, 4.184, 11.335], [-4.001, 4.213, 11.386], [-5.922, 4.22, 13.523], [1.976, 4.31, 13.164], [-1.98, 4.274, 13.205], [-3.909, 5.637, 13.217], [-7.901, 5.59, 13.223], [-0.04, 5.54, 13.215], [-1.968, 6.903, 13.207], [-5.924, 6.869, 13.163], [1.966, 6.964, 13.51], [0.669, 2.397, 16.04], [-3.322, 5.135, 16.389], [-1.962, 1.557, 15.496], [-4.676, 8.852, 16.04], [-5.956, 4.082, 15.516], [-0.695, 6.105, 16.379], [1.346, 4.796, 16.471], [-2.692, 7.488, 16.446], [-1.327, 3.751, 16.435], [-0.018, 0.032, 16.45], [-5.356, 6.453, 16.468], [-3.953, 2.816, 16.456], [-0.024, 4.21, 18.528], [-3.991, 7.043, 18.532], [-2.685, 3.323, 18.531], [2.658, 5.121, 18.566], [-6.666, 6.132, 18.569], [-1.318, 7.93, 18.52], [1.944, 2.834, 18.277], [-2.006, 5.628, 18.506], [-0.77, 1.881, 18.15], [-3.238, 9.367, 18.16], [-4.717, 4.697, 18.426], [0.709, 6.554, 18.422], [0.625, 2.379, 20.615], [-3.326, 5.172, 20.615], [-2.009, 1.448, 20.615], [-4.642, 8.897, 20.615], [-5.959, 4.241, 20.615], [-0.692, 6.103, 20.615], [1.284, 4.706, 20.615], [-2.667, 7.5, 20.615], [-1.35, 3.775, 20.615], [-0.033, 0.051, 20.615], [-5.301, 6.569, 20.615], [-3.984, 2.844, 20.615], [-0.033, 4.241, 22.67], [-3.984, 7.034, 22.67], [-2.667, 3.31, 22.67], [2.6, 5.172, 22.67], [-6.618, 6.103, 22.67], [-1.35, 7.966, 22.67], [1.942, 2.844, 22.67], [-2.009, 5.638, 22.67], [-0.692, 1.913, 22.67], [-3.325, 9.362, 22.67], [-4.642, 4.707, 22.67], [0.625, 6.569, 22.67]]}, "notes_on_the_results": {"warnings": ["The ceramic's top, from which the height is taken, is at its highest O, and 0.25 Å above the bare face's. Of the atoms in its outer 1 Å, 2 of 6 O have risen by 0.23 to 0.25 Å and 2 of 6 O have sunk by 0.11 Å. The rest have kept their heights within 0.1 Å."]}, "run_times": ["search of a film's placings with PET-MAD (93 atoms): 121 s on 16 vCPUs (AMD EPYC).", "r²SCAN+rVV10 relaxation of a slab, 5 runs (45 to 93 atoms): 54 to 454 s each on 16 vCPUs (AMD EPYC, Intel Xeon).", "r²SCAN+rVV10 levels of a slab (93 atoms): 139 s on 16 vCPUs (Intel Xeon)."]}